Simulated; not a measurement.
{"formula": "CuInSe2", "space_group": "I-42d", "property": "band gap", "method": {"name": "HSE06, without phonons or spin–orbit coupling, but for the values that name the coupling", "program": "dft", "known_error": "In our tests on 80 compounds of Cu or Ag, HSE06 missed the measured gap by 0.35 eV on average, and was usually too narrow."}, "notes": ["The change that spin–orbit coupling makes to the gap is from HSE06 made self-consistent with it.", "The remaining notes are on the crystal's structure and ground state.", "r²SCAN puts Cu's and Ag's filled d levels too high, so such a compound's gap is typically 0.6 to 1.1 eV too narrow, and can close."], "structure": {"cell": {"a": 5.803, "c": 11.672}, "sites": [["Cu", "4a", 0, 0, 0], ["In", "4b", 0, 0, 0.5], ["Se", "8d", 0.2203, 0.25, 0.125]], "relaxed_in": "r²SCAN", "starting_structure": "a measured one from the Crystallography Open Database"}, "values": {"band_gap_eV": 0.75, "gap_type": "direct", "valence_top_at": "Γ", "conduction_bottom_at": "Γ", "least_direct_gap_eV": 0.75, "band_gap_with_spin_orbit_eV": 0.67, "least_direct_gap_with_spin_orbit_eV": 0.67}, "measured": ["The measured band gap is 1.04 eV, at room temperature, by spectroscopic ellipsometry, on a single crystal, taken here to be of the form with space group I-42d (Alonso et al., arXiv:cond-mat/0112048, 2001).", "A measured gap includes the effects of vibrations and of spin–orbit coupling, which usually narrow it, and an optical one is lower again by the exciton's binding. Where the gap is indirect, a value that isn't said to be direct or indirect may be the lowest direct gap.", "Measured: band gap 1.04 eV (chalcopyrite, 300 K).", "Measured: band gap 1.0 eV (chalcopyrite, direct).", "Measured: band gap 1.0 eV.", "Measured: band gap 0.99 eV (chalcopyrite).", "Measured: band gap 1.02 eV (chalcopyrite, approximate)."], "ground_state": {"method": "r²SCAN", "program": "dft", "energy_above_hull_meV_per_atom": 0, "band_gap_eV": 0.0, "magnetic_order": "none"}, "notes_on_the_results": {"notes": ["The structure was relaxed as a metal's, since r²SCAN leaves it no gap."]}, "run_times": {"this_property": ["HSE06 single point, 2 runs (8 atoms, 75 k-points): 24 to 25 s each on 16 vCPUs.", "HSE06 single point with band energies (8 atoms, 75 k-points, bands at 3 k-points): 48 s on 16 vCPUs (AMD EPYC).", "r²SCAN+SOC single point with band energies (8 atoms, 147 k-points, with a search for the band edges): 63 s on 16 vCPUs (AMD EPYC).", "HSE06+SOC single point (8 atoms, 75 k-points): 2.8 min on 16 vCPUs (Intel Xeon).", "HSE06+SOC single point with band energies (8 atoms, 75 k-points, bands at 3 k-points): 3.1 min on 32 vCPUs (Intel Xeon).", "Together these used 3.1 vCPU-hours."]}}